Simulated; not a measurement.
{"material": "amorphous Si₈₁Zr₁₉ oxide", "family": "silicate glasses and oxynitrides", "design": {"base": "Si", "second": "Zr", "second_percent": 19, "third": null, "third_percent": 0, "fourth": null, "fourth_percent": 0, "nitrogen": 0}, "nominal_atomic_percent": {"O": 66.67, "Si": 27.0, "Zr": 6.33}, "method": "One cell of this glass, which learned potentials quenched from the melt and DFT then relaxed. One cell's values scatter about the glass's. Springs kept the hot anions from pairing. So fast a quench leaves more disorder than a real glass has, and the composition may really crystallise or unmix. VASP then calculated the cells in r²SCAN+rVV10 at one k-point, without spin. A cell counts as relaxed if no force is over 0.15 eV/Å. A learned potential proposes how the ions follow a strain or a field, and directions in which it slides are pinned. That can leave one cell's modulus a fifth too high. The moduli are Voigt's averages, an upper bound. Neighbours are counted within 1.32 times the cation's usual distance to its three nearest anions, and their means are over the cations. The mean bond length averages each kind of bond's median. The formation energy is from the elements' crystals and molecules, whose runs had their own cutoff and k-meshes, with no correction. The electrons' responses are plain r²SCAN's. The spectrum is of independent electrons on a finer mesh, with the empty bands raised by HSE06's shift. Tauc's line is fitted where α is 30,000 to 200,000 per cm, and no gap is given where it ends well below the cells' lowest transitions. The index is at 633 nm, from ε∞ in a finite field, with that spectrum's dispersion.", "check_against_measurements": {"summary": "Against measurements on dense films and bulk glasses of oxides and oxynitrides, this method's mean error, and its root-mean-square error in a change, were: density 1% low and 5% (45 cases); Young's modulus 18% low and 21% (29 cases); index 1% high and 3% (34 cases); dielectric constant κ 3% low and 37% (76 cases); Tauc gap 13% low and 23% (31 cases, and 1 with no value). Over amorphous materials of all sorts, they were 1% high and 2% for 50 bond lengths, and 1% high and 13% for 53 coordination numbers. No formation energy or thermal conductivity was compared.", "properties": {"density": {"bar": "met", "least_change_taken_as_resolved": "12%"}, "Young's modulus": {"bar": "missed, with an error in a change of 21% (23% among films), against a bar of 11% and 64% for predicting no change", "least_change_taken_as_resolved": "26%"}, "refractive index": {"bar": "missed, with an error in a change of 4.1% among films, against a bar of 3.5% and 19% for predicting no change", "least_change_taken_as_resolved": "7%"}, "dielectric constant κ": {"bar": "missed, with an error in a change of 37% (45% among films), against a bar of 15% and 90% for predicting no change", "least_change_taken_as_resolved": "57%"}, "Tauc gap": {"bar": "missed, with an error in a change of 23%, against a bar of 9% and 39% for predicting no change", "least_change_taken_as_resolved": "26%"}, "mean bond length": {"bar": "missed, with an error in a change of 2.7% among films, against a bar of 2% and 22% for predicting no change", "least_change_taken_as_resolved": "4%"}, "mean coordination number": {"bar": "missed, with an error in a change of 13% (15% among films), against a bar of 10% and 69% for predicting no change", "least_change_taken_as_resolved": "17%"}}}, "atoms_in_the_cell": {"O": 66, "Si": 27, "Zr": 6}, "density_g_per_cm3": 2.902, "youngs_modulus_gpa": 75.842, "mean_coordination": 4.182, "mean_bond_length_angstrom": 1.712, "formation_energy_ev_per_atom": -3.059, "static_dielectric_constant": 5.864, "refractive_index": 1.612, "tauc_gap_ev": 5.695, "bulk_modulus_gpa": 48.906, "shear_modulus_gpa": 30.543, "electronic_dielectric_constant": 2.558, "hse06_gap_between_levels_at_gamma_ev": 5.642, "failures": [], "structure_from_the_learned_potential": {"cubic_cell_side_angstrom": 11.122, "positions_angstrom": {"O": [[1.0, 5.176, 3.536], [10.767, 4.585, 5.647], [8.163, 2.877, 9.234], [7.18, 0.759, 6.674], [7.394, 7.752, 11.047], [9.709, 1.14, 2.155], [10.009, 8.819, 6.899], [10.124, 3.141, 3.664], [3.041, 3.497, 0.387], [7.977, 0.787, 10.812], [2.909, 5.782, 6.113], [2.795, 9.971, 3.774], [7.417, 9.033, 7.537], [1.636, 8.065, 8.467], [0.356, 9.981, 4.898], [8.891, 9.381, 4.592], [2.916, 1.826, 8.76], [4.613, 3.843, 6.485], [9.728, 0.173, 6.306], [7.663, 2.958, 2.812], [0.937, 7.414, 2.128], [3.876, 7.514, 10.104], [9.215, 7.699, 9.134], [5.44, 6.812, 2.289], [0.594, 9.061, 10.685], [4.426, 1.39, 10.919], [5.39, 4.204, 2.221], [0.635, 10.372, 2.36], [9.097, 10.305, 8.978], [8.901, 7.864, 2.469], [9.649, 6.624, 0.503], [4.488, 8.084, 4.342], [4.999, 5.544, 4.566], [2.522, 5.321, 9.813], [6.992, 9.537, 2.611], [3.537, 1.759, 2.331], [0.25, 2.651, 7.513], [10.576, 0.85, 10.428], [5.461, 9.624, 10.69], [9.594, 4.654, 7.918], [0.979, 5.172, 0.836], [2.759, 8.767, 6.063], [8.378, 1.159, 4.382], [0.931, 10.7, 8.563], [4.628, 8.805, 8.119], [4.886, 5.467, 0.074], [8.021, 5.465, 9.838], [9.006, 2.71, 6.369], [1.252, 2.854, 2.375], [1.805, 1.183, 0.273], [9.696, 5.624, 3.251], [7.012, 7.445, 4.284], [4.832, 10.344, 5.576], [3.124, 5.766, 2.147], [0.717, 3.265, 10.278], [4.662, 5.654, 8.459], [2.961, 9.883, 9.921], [9.425, 3.068, 0.426], [6.833, 3.129, 0.359], [6.904, 4.551, 7.652], [3.08, 3.512, 4.388], [9.196, 9.844, 0.433], [5.178, 0.421, 8.606], [1.689, 1.116, 4.177], [7.68, 5.358, 1.676], [5.161, 3.077, 8.97]], "Si": [[4.313, 9.043, 9.72], [1.791, 4.303, 10.855], [8.534, 1.222, 5.983], [5.494, 6.944, 3.907], [10.06, 9.863, 5.652], [6.915, 3.903, 1.774], [1.344, 10.683, 3.804], [8.964, 2.087, 3.219], [2.424, 2.365, 3.387], [8.917, 8.931, 8.104], [9.31, 11.011, 10.389], [10.693, 4.604, 4.038], [4.646, 5.533, 1.673], [4.021, 5.932, 9.947], [3.198, 1.895, 0.732], [1.488, 9.428, 9.362], [1.51, 5.903, 2.183], [3.809, 4.669, 5.328], [4.427, 1.651, 9.304], [8.576, 6.871, 10.361], [8.139, 2.473, 10.797], [5.339, 4.223, 7.861], [3.736, 9.37, 4.925], [7.913, 8.608, 3.586], [8.181, 4.387, 8.636], [10.265, 3.613, 6.857], [8.969, 6.264, 1.983]], "Zr": [[7.101, 9.527, 0.639], [5.964, 10.417, 7.202], [11.113, 2.069, 1.02], [1.008, 1.545, 9.002], [10.998, 8.873, 1.328], [3.086, 7.402, 7.344]]}}, "structure_relaxed_by_dft": {"cubic_cell_side_angstrom": 11.056, "positions_angstrom": {"O": [[1.013, 5.107, 3.548], [10.69, 4.612, 5.648], [8.087, 2.88, 9.171], [7.251, 0.689, 6.701], [7.32, 7.759, 11.021], [9.62, 1.119, 2.135], [9.984, 8.763, 6.85], [10.068, 3.107, 3.683], [3.01, 3.459, 0.391], [7.898, 0.787, 10.733], [2.878, 5.722, 5.987], [2.843, 9.728, 3.613], [7.363, 8.895, 7.42], [1.717, 7.963, 8.355], [0.375, 9.797, 4.758], [8.812, 9.374, 4.599], [2.922, 1.821, 8.654], [4.544, 3.769, 6.505], [9.815, 0.214, 6.206], [7.612, 2.981, 2.818], [0.874, 7.358, 2.129], [3.87, 7.544, 10.136], [9.146, 7.649, 9.081], [5.314, 6.867, 2.401], [0.597, 8.951, 10.543], [4.423, 1.36, 10.82], [5.33, 4.23, 2.233], [0.664, 10.308, 2.242], [8.98, 10.245, 8.875], [8.833, 7.845, 2.492], [9.587, 6.642, 0.516], [4.434, 7.86, 4.761], [5.046, 5.395, 4.583], [2.472, 5.344, 9.821], [6.894, 9.5, 2.65], [3.554, 1.671, 2.278], [0.274, 2.675, 7.482], [10.501, 0.822, 10.338], [5.445, 9.645, 10.563], [9.535, 4.677, 7.92], [0.907, 5.072, 0.879], [2.67, 8.996, 6.076], [8.296, 1.163, 4.375], [0.871, 10.6, 8.427], [4.628, 8.728, 8.026], [4.857, 5.491, 0.095], [7.924, 5.449, 9.833], [8.961, 2.716, 6.368], [1.244, 2.726, 2.399], [1.796, 1.144, 0.207], [9.645, 5.592, 3.235], [6.972, 7.406, 4.331], [4.889, 10.33, 5.399], [3.07, 5.763, 2.127], [0.698, 3.225, 10.201], [4.591, 5.659, 8.416], [2.936, 9.878, 9.761], [9.359, 3.052, 0.431], [6.761, 3.12, 0.377], [6.844, 4.598, 7.602], [3.096, 3.402, 4.353], [9.121, 9.78, 0.402], [5.166, 0.42, 8.486], [1.795, 0.96, 4.16], [7.595, 5.381, 1.683], [5.159, 3.088, 8.961]], "Si": [[4.29, 9.026, 9.619], [1.755, 4.269, 10.802], [8.556, 1.214, 5.962], [5.461, 6.855, 4.024], [10.055, 9.796, 5.594], [6.848, 3.914, 1.78], [1.397, 10.497, 3.694], [8.896, 2.077, 3.21], [2.456, 2.246, 3.366], [8.851, 8.851, 8.02], [9.221, 10.938, 10.285], [10.626, 4.575, 4.044], [4.602, 5.57, 1.691], [3.965, 5.97, 9.91], [3.189, 1.851, 0.69], [1.482, 9.342, 9.217], [1.462, 5.854, 2.189], [3.796, 4.563, 5.294], [4.429, 1.644, 9.211], [8.485, 6.868, 10.324], [8.063, 2.474, 10.734], [5.288, 4.234, 7.846], [3.732, 9.337, 4.901], [7.842, 8.583, 3.607], [8.107, 4.403, 8.604], [10.206, 3.638, 6.859], [8.903, 6.258, 1.993]], "Zr": [[7.011, 9.55, 0.669], [5.955, 10.331, 7.097], [11.048, 2.023, 0.996], [1.023, 1.505, 8.919], [10.905, 8.793, 1.245], [3.107, 7.417, 7.1]]}}, "run_times": ["melt and quench on the learned potential PET-MAD-S 1.6, 6 runs (99 to 102 atoms): 9,309 to 10,165 s each on 4 vCPUs (AMD EPYC).", "r²SCAN+rVV10 relaxation in VASP, 6 runs (99 to 102 atoms): 240 to 443 s each on 16 vCPUs (AMD EPYC, Intel Xeon).", "r²SCAN response to a field in VASP, 4 runs (99 to 102 atoms): 1,041 to 1,680 s each on 16 vCPUs (AMD EPYC, Intel Xeon).", "r²SCAN response to a field in VASP (again, by damped steps, as the Born charges had missed their sum rule), 4 runs (99 to 102 atoms): 1,041 to 1,301 s each on 16 vCPUs (Intel Xeon).", "r²SCAN+rVV10 force constants in VASP, 4 runs (99 to 102 atoms): 259 to 589 s each on 16 vCPUs (AMD EPYC, Intel Xeon).", "r²SCAN+rVV10 elastic constants in VASP, 6 runs (99 to 102 atoms): 603 to 950 s each on 16 vCPUs (Intel Xeon).", "HSE06 levels in VASP, 4 runs (99 to 102 atoms): 132 to 212 s each on 16 vCPUs (AMD EPYC, Intel Xeon).", "r²SCAN optical spectrum in VASP, 4 runs (99 to 102 atoms): 430 to 638 s each on 16 vCPUs (Intel Xeon)."]}